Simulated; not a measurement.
{"formula": "Ti2AgN", "space_group": "Cmcm", "property": "Bader charges", "method": {"name": "r²SCAN, with Bader's analysis of the density", "program": "our DFT code", "known_error": "In our tests on over 100 crystals, our DFT code's and VASP's mean charges of an element differed by 0.01 e in the median, and by about 0.3 e at most, in perchlorates, where our DFT code's match a calculation with all the electrons."}, "notes": ["A Bader charge is not an oxidation state: in a salt it's usually smaller, and in an alloy it also counts how the atoms share the space.", "Our own script averages the atoms' charges, and gives any maximum of the density on a bond between two like atoms of a non-metal or metalloid to those atoms.", "Electrons between the atoms, as in an electride, count as an atom's unless the density has a maximum there."], "values": {"mean_charges_e": {"Ti": 1.42, "Ag": -0.89, "N": -1.94}, "mean_basin_volumes_Å3": {"Ti": 10.4, "Ag": 21.4, "N": 11.4}}, "structure": {"cell": {"a": 2.996, "b": 16.883, "c": 4.25}, "sites": [["Ti", "4c", 0, 0.1189, 0.25], ["Ti", "4c", 0, 0.2856, 0.25], ["Ag", "4c", 0, 0.4527, 0.25], ["N", "4c", 0, 0.7007, 0.25]], "relaxed_in": "r²SCAN", "starting_structure": "a calculated one from the Open Quantum Materials Database"}, "ground_state": {"method": "r²SCAN", "program": "our DFT code", "energy_above_hull_meV_per_atom": 65, "magnetic_order": "none"}, "run_times": {"this_property": ["Our DFT code, r²SCAN single point with Bader charges (8 atoms, 960 k-points): 49 s on 4 vCPUs (Intel Xeon)."]}}